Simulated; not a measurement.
{"reaction": "SiH2(NHtBu)2 → SiH(NHtBu)2 + H", "what": "Loss of H from bis(tert-butylamino)silane (BTBAS) as a radical, in the gas", "ligands": {"NHtBu": "tert-butylamido"}, "about": "Each species is calculated as one uncharged molecule in vacuum, in its lowest form found, whatever its form in a real solid, liquid or vapour. Molecules are chosen to fill series, and some have never been made.", "series": ["Loss of H from SiH2Z2 as a radical, in the gas"], "method": {"program": "The DFT code, in Gaussian basis sets, with all electrons and scalar relativity (X2C).", "structures": "Shapes, conformers and spins were searched with the learned potential OrbMol-v2. The lowest few of each spin were then relaxed in PBE0-D3(BJ), which also gave the harmonic vibrations. That used x2c-TZVPPall on C and H, and the energies' basis on other atoms.", "energies": "Single points on those structures, each with a search for lower electronic states, in x2c-TZVPPall (quadruple zeta from K on) with added diffuse functions, and with no counterpoise correction. Open shells are unrestricted, and so is a singlet where that lowers it. Each species has the spin that is lowest in ωB97M-V, which is the main method. ωB97M(2) is a double hybrid.", "CCSD(T)": "On restricted Hartree–Fock orbitals, in x2c-TZVPPall, plus MP2's change on going to x2c-QZVPPall with added diffuse functions. Hf to Hg instead have cc-pwCVTZ-PP and cc-pwCVQZ-PP, with core potentials. The valence is correlated, with any shells just under it, and the rest is frozen. It isn't extrapolated to a complete basis.", "thermal_terms": "An ideal gas at 1 bar, of rigid rotors with PBE0-D3(BJ)'s unscaled harmonic vibrations. The entropy of modes under about 100 cm⁻¹ is damped by Grimme's formula. Only one conformer counts, so entropies and free energies of floppy molecules are rough. All the methods share these terms, and the spin–orbit shift.", "charges_and_bond_orders": "Intrinsic charges and spin populations come from the DFT code's own form of intrinsic atomic orbitals, and bond orders are Wiberg–Mayer indices in similar orbitals.", "spin_orbit_coupling": "Only degenerate radicals' first-order lowering is counted, from their PBE0 orbitals, or for a free atom from the DFT code's built-in PBE atom."}, "check_against_measurements": "On 36 measured main-group bond enthalpies (nearly all to H, halogens or alkyls, and none of them to Ga or In), ωB97M-V is off by a mean of 10 kJ/mol (3.1%), and passes the marks that were set beforehand. Its changes between like molecules are 18% off, and 40 of the 40 clear ones have the right sign. The other methods' mean errors are PBE0-D3(BJ) 4.7% on 39, r²SCAN-D4 5.4% on 39, ωB97M(2) 3.3%, CCSD(T) 3.3% on 38. Cases that the two ωB97M functionals were probably fitted to don't count for those.", "check_of_the_search": "Of 139 random reactions that were searched again, with 2.5 times the effort and other random starts, 0 of 263 species and 2 of 32 saddles came out over 4 kJ/mol lower. The largest fall in a barrier was 41 kJ/mol (13%). The reaction enthalpies moved by a mean of 0.1 kJ/mol (0.04%). That leaves out 1 whose repeat hadn't ended.", "products_less_reactants": {"enthalpy_at_298_K_kJ_per_mol": {"ωB97M-V": 397.1, "PBE0-D3(BJ)": 370.4, "r²SCAN-D4": 370.8, "ωB97M(2)": 394.7, "CCSD(T)": 393.1}, "agreement": "The 5 values agree on its sign. They span 27 kJ/mol, or 7% of ωB97M-V's.", "its_parts_kJ_per_mol": {"ωB97M-V electronic energy": 416.4, "spin–orbit shift": 0.0, "PBE0-D3(BJ) zero-point energy": -25.3, "heating to 298 K": 6.1}, "PBE0-D3(BJ)_entropy_at_298_K_J_per_mol_K": 123, "ωB97M-V_Gibbs_energy_at_1_bar_kJ_per_mol": {"298 K": 361, "500 K": 335, "700 K": 309}, "D3(BJ)_dispersion's_part_of_PBE0's_value_kJ_per_mol": 3.6}, "the_broken_bond_in_PBE0-D3(BJ)": {"ligand": "H", "distances_Å": {"Si–H": 1.49}, "bond_order": 0.89, "relaxed_force_constant_N_per_m": 272, "ligand's_intrinsic_charge_e": -0.17, "ligand's_Bader_charge_e": -0.7, "electronic_energy_to_part_the_unrelaxed_fragments_kJ_per_mol": 389, "their_relaxation_afterwards_kJ_per_mol": {"the rest": 0, "the ligand": 0}}, "ceilings_on_the_rate": {"method": "A rough ceiling, as no path was searched: the equilibrium constant, times the rate at which the two products would rejoin if every collision of hard spheres 5 Å across did so, and at most kT/h. A barrier to rejoining, a change of spin or the need to line up makes the real rate lower, perhaps by powers of ten. It's the forward rate alone, in the high-pressure limit, so a small molecule at a reactor's pressure can be far slower, and a surface far faster. The rates aren't checked against measurements, and an error of 10 kJ/mol changes one 8-fold at 300 °C. The methods share their entropies, whose error can be tenfold too, and isn't in the spread.", "200 °C": {"log10_of_the_rate_per_s": {"ωB97M-V": -26.8, "PBE0-D3(BJ)": -23.8, "r²SCAN-D4": -23.9, "ωB97M(2)": -26.5, "CCSD(T)": -26.4}, "spread_across_methods_in_powers_of_ten": 3.0, "in_ωB97M-V": {"set_by": "the products' parting", "ΔH_kJ_per_mol": 400, "log10_of_the_prefactor_of_exp(−ΔH/RT)_per_s": 17.3}}, "300 °C": {"log10_of_the_rate_per_s": {"ωB97M-V": -19.1, "PBE0-D3(BJ)": -16.7, "r²SCAN-D4": -16.7, "ωB97M(2)": -18.9, "CCSD(T)": -18.8}, "spread_across_methods_in_powers_of_ten": 2.4, "in_ωB97M-V": {"set_by": "the products' parting", "ΔH_kJ_per_mol": 401, "log10_of_the_prefactor_of_exp(−ΔH/RT)_per_s": 17.4}}, "400 °C": {"log10_of_the_rate_per_s": {"ωB97M-V": -13.8, "PBE0-D3(BJ)": -11.7, "r²SCAN-D4": -11.7, "ωB97M(2)": -13.6, "CCSD(T)": -13.4}, "spread_across_methods_in_powers_of_ten": 2.1, "in_ωB97M-V": {"set_by": "the products' parting", "ΔH_kJ_per_mol": 401, "log10_of_the_prefactor_of_exp(−ΔH/RT)_per_s": 17.4}}}, "species": [{"species": "SiH2(NHtBu)2", "name": "bis(tert-butylamino)silane (BTBAS)", "formula": "C8H22N2Si", "spin": "singlet", "starts_relaxed": {"by the learned potential": 32, "by DFT, until clearly higher": 2}, "in_PBE0-D3(BJ)": {"bonds_to_the_centre": [{"ligand": "H", "count": 2, "distances_Å": {"Si–H": 1.486}, "bond_order": 0.91, "relaxed_force_constant_N_per_m": 277, "ligand's_intrinsic_charge_e": -0.16}, {"ligand": "NHtBu", "count": 2, "distances_Å": {"Si–N": 1.719}, "bond_order": 0.87, "relaxed_force_constant_N_per_m": 406, "ligand's_intrinsic_charge_e": -0.35}], "angles_degrees": {"H–Si–H": [111], "H–Si–N": [102, 112, 113], "N–Si–N": [118]}, "centre's_charge_e": {"intrinsic": 1.02, "Bader": 2.96}, "dipole_moment_D": 1.22, "highest_filled_level_eV": -6.43, "orbital_gap_eV": 6.19, "zero_point_energy_kJ_per_mol": 774.4, "entropy_at_298_K_J_per_mol_K": 502, "strongest_harmonic_infrared_bands_[cm⁻¹,km/mol]": [[927, 238], [938, 153], [1271, 189], [2184, 141], [3126, 131]], "atoms_Å": "Si 0.000 0.000 0.000; H 0.107 -1.473 -0.159; H -1.051 0.551 -0.901; C -0.699 2.568 1.665; C -0.980 1.265 2.402; C -2.491 1.071 2.527; C -0.355 1.324 3.794; N -0.390 0.149 1.667; H -1.132 3.407 2.212; H 0.373 2.738 1.564; H -1.143 2.560 0.667; H -2.715 0.136 3.046; H -2.953 1.887 3.088; H -2.950 1.026 1.538; H -0.786 2.135 4.385; H 0.722 1.480 3.722; H -0.527 0.388 4.332; H -0.504 -0.728 2.154; C 3.082 1.693 1.004; C 2.790 0.685 -0.109; C 3.035 -0.725 0.413; C 3.710 0.954 -1.295; N 1.407 0.799 -0.563; H 2.889 2.712 0.659; H 2.442 1.496 1.866; H 4.124 1.637 1.327; H 2.395 -0.942 1.272; H 2.834 -1.466 -0.361; H 4.072 -0.831 0.736; H 3.537 1.956 -1.696; H 3.524 0.232 -2.092; H 4.759 0.889 -1.001; H 1.250 1.619 -1.127"}}, {"species": "SiH(NHtBu)2", "name": "bis(tert-butylamido)hydridosilicon", "formula": "C8H21N2Si", "spin": "doublet", "⟨S²⟩_in_ωB97M-V": 0.752, "starts_relaxed": {"by the learned potential": 32, "by DFT, until clearly higher": 2}, "in_PBE0-D3(BJ)": {"bonds_to_the_centre": [{"ligand": "H", "count": 1, "distances_Å": {"Si–H": 1.5}, "bond_order": 0.89, "relaxed_force_constant_N_per_m": 251, "ligand's_intrinsic_charge_e": -0.17}, {"ligand": "NHtBu", "count": 2, "distances_Å": {"Si–N": 1.725}, "bond_order": 0.94, "relaxed_force_constant_N_per_m": 373, "ligand's_intrinsic_charge_e": -0.33}], "angles_degrees": {"H–Si–N": [108, 113], "N–Si–N": [107]}, "centre's_charge_e": {"intrinsic": 0.79, "Bader": 2.19}, "centre's_intrinsic_spin_population": 0.75, "dipole_moment_D": 1.06, "highest_filled_level_eV": -4.86, "orbital_gap_eV": 3.45, "zero_point_energy_kJ_per_mol": 749.1, "entropy_at_298_K_J_per_mol_K": 510, "strongest_harmonic_infrared_bands_[cm⁻¹,km/mol]": [[1247, 170], [1402, 111], [2100, 119], [3039, 109], [3123, 131]], "atoms_Å": "Si 0.000 0.000 0.000; H 0.243 -1.479 0.039; C 2.807 1.723 2.424; C 2.140 0.478 1.851; C 1.299 -0.191 2.929; C 3.209 -0.496 1.355; N 1.266 0.901 0.749; H 3.475 1.464 3.248; H 2.056 2.424 2.791; H 3.403 2.229 1.659; H 1.933 -0.508 3.759; H 0.541 0.495 3.310; H 0.788 -1.074 2.539; H 2.743 -1.388 0.932; H 3.872 -0.806 2.166; H 3.818 -0.030 0.577; H 1.728 1.562 0.142; C -3.531 0.797 -0.317; C -2.804 -0.154 0.635; C -3.545 -0.211 1.968; C -2.749 -1.546 0.022; N -1.447 0.317 0.887; H -4.556 0.466 -0.501; H -3.005 0.851 -1.272; H -3.571 1.805 0.104; H -3.578 0.778 2.433; H -4.574 -0.550 1.828; H -3.041 -0.893 2.654; H -3.760 -1.921 -0.146; H -2.226 -2.241 0.680; H -2.234 -1.533 -0.942; H -1.434 1.218 1.347"}}, {"species": "H", "name": "hydrogen atom", "formula": "H", "smiles": "[H]", "spin": "doublet", "⟨S²⟩_in_ωB97M-V": 0.75}], "run_times": ["search over shapes, conformers and spins, with the learned potential OrbMol-v2, 2 runs (32 to 33 atoms): 85 to 97 s each on 4 vCPUs (AMD EPYC, Intel Xeon).", "PBE0-D3(BJ) relaxations and vibrations, in the DFT code, 2 runs (32 to 33 atoms): 94 to 144 s each on 16 vCPUs (AMD EPYC).", "single points in four functionals, with PBE0's charges and bond orders, in the DFT code, 2 runs (32 to 33 atoms): 75 to 84 s each on 16 vCPUs (AMD EPYC).", "PBE0-D3(BJ) relaxations and vibrations, in the DFT code (1 atoms): 4 s on 4 vCPUs (Intel Xeon).", "single points in four functionals, with PBE0's charges and bond orders, in the DFT code (1 atoms): 7 s on 4 vCPUs (Intel Xeon).", "CCSD(T) in a triple-zeta basis, and MP2 in a quadruple-zeta one, in the DFT code, 2 runs (32 to 33 atoms): 48 to 101 s each on one H200.", "CCSD(T) in a triple-zeta basis, and MP2 in a quadruple-zeta one, in the DFT code (1 atoms): 2 s on 4 vCPUs (AMD EPYC).", "PBE0-D3(BJ) single points of the two unrelaxed fragments, in the DFT code (32 atoms): 6 s on 8 vCPUs (AMD EPYC)."]}